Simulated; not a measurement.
{"formula": "YNi3Si2", "space_group": "C2/m", "property": "electric field gradients and quadrupole couplings", "method": {"name": "r²SCAN", "program": "our DFT code", "known_error": "In our tests on 74 crystals, none a known magnet or with a U, 83 quadrupole couplings lay typically 10% from the measured ones, but small ones can be far off, and in four salts with nearly degenerate d orbitals Fe's Mössbauer splittings were mostly 1.6 to 3 times too large."}, "notes": ["The gradients are for atoms at rest. Vzz is the tensor's principal value of largest size. A coupling is the size of eQVzz/h, for the isotope's tabulated quadrupole moment Q (Stone, IAEA, INDC(NDS)-0833, 2021). A site's number counts its element's sites in the structure's order.", "The gradients are those of the magnetic state, whose order, uneven filling of the orbitals or slight distortion can give a site a gradient or an asymmetry that the structure's symmetry forbids. Where it makes a site's atoms differ, the largest is given. An NQR line leaves out the hyperfine field of that order, which would split it."], "caution": "Some of these results are doubtful; see the notes after them.", "structure": {"cell": {"a": 15.157, "b": 3.756, "c": 9.227, "beta": 107.51}, "sites": [["Y", "2a", 0, 0, 0], ["Y", "4i", 0.1552, 0, 0.6984], ["Ni", "2d", 0, 0.5, 0.5], ["Ni", "4i", 0.0483, 0, 0.3409], ["Ni", "4i", 0.2165, 0, 0.3929], ["Ni", "4i", 0.323, 0, 0.0311], ["Ni", "4i", 0.3732, 0, 0.7964], ["Si", "4i", 0.2002, 0, 0.1307], ["Si", "4i", 0.3608, 0, 0.5501], ["Si", "4i", 0.4709, 0, 0.2291]], "relaxed_in": "r²SCAN", "starting_structure": "a calculated one from the Alexandria database"}, "values": {"sites": {"Y1": {"Vzz_1e21_V_per_m2": -6.09, "asymmetry": 0.64}, "Y2": {"Vzz_1e21_V_per_m2": 2.86, "asymmetry": 0.03}, "Ni1": {"Vzz_1e21_V_per_m2": 1.9, "asymmetry": 0.79, "Vzz_axis": "at 39° to its shortest bond (to Si)", "isotope": "61Ni", "quadrupole_coupling_size_MHz": 7.44, "highest_NQR_line_MHz": 4.09}, "Ni2": {"Vzz_1e21_V_per_m2": -3.02, "asymmetry": 0.3, "Vzz_axis": "towards a neighbouring Ni", "isotope": "61Ni", "quadrupole_coupling_size_MHz": 11.8, "highest_NQR_line_MHz": 6.0}, "Ni3": {"Vzz_1e21_V_per_m2": -2.16, "asymmetry": 0.61, "Vzz_axis": "along a", "isotope": "61Ni", "quadrupole_coupling_size_MHz": 8.46, "highest_NQR_line_MHz": 4.48}, "Ni4": {"Vzz_1e21_V_per_m2": -2.76, "asymmetry": 0.17, "Vzz_axis": "at 57° to its shortest bond (to Si)", "isotope": "61Ni", "quadrupole_coupling_size_MHz": 10.8, "highest_NQR_line_MHz": 5.44}, "Ni5": {"Vzz_1e21_V_per_m2": 1.94, "asymmetry": 0.91, "Vzz_axis": "along b", "isotope": "61Ni", "quadrupole_coupling_size_MHz": 7.6, "highest_NQR_line_MHz": 4.29}, "Si1": {"Vzz_1e21_V_per_m2": 1.15, "asymmetry": 0.21}, "Si2": {"Vzz_1e21_V_per_m2": 0.44, "asymmetry": 0.9}, "Si3": {"Vzz_1e21_V_per_m2": -1.54, "asymmetry": 0.59}}}, "ground_state": {"method": "r²SCAN", "program": "our DFT code", "energy_above_hull_meV_per_atom": 0, "magnetic_order": "ferromagnetic", "kind_of_order_is_decided_in_this_method": false}, "notes_on_the_results": {"notes": ["By Löwdin's projections, Ni2's d orbitals hold 8.85 electrons, and dxy + dx²−y² − (dxz + dyz)/2 − dz² is −0.03, with z along the axis of Vzz; Ni3's d orbitals hold 8.88 electrons, and dxy + dx²−y² − (dxz + dyz)/2 − dz² is +0.02, with z along the axis of Vzz; Ni4's d orbitals hold 8.87 electrons, and dxy + dx²−y² − (dxz + dyz)/2 − dz² is +0.02, with z along the axis of Vzz. These counts move charge from anions to cations, so they compare only between sites with like neighbours, and to about 0.03 electron. A positive imbalance makes Vzz more positive, but uneven p orbitals, which aren't counted, often outweigh it.", "The gradient at Ni1, Ni2, Ni3, Ni4 and Ni5 is less sure than the known error says. In our repeats of gradients over 0.3 × 10²¹ V/m² that passed our other checks, our DFT code's and VASP's sizes differed by over a quarter at 17 of 48 sites of Ni and 12 of 44 of Ir, against 4% of all others.", "At Y1, Y2, Si1, Si2 and Si3, a coarser mesh of k-points may change the gradient by up to a quarter, or by 0.04 × 10²¹ V/m² where it is small.", "Where the asymmetry is near 1, Vzz's sign and axis say little.", "The remaining notes are on the crystal's structure and ground state.", "The magnetic order is undecided, since the lowest states are too close to rank with confidence. DFT often gives a metal weak moments that the real one lacks, so this one's may not be real."]}, "run_times": {"this_property": ["Our DFT code, r²SCAN single point with electric field gradients, 2 runs (18 atoms, spin-polarised): 1.9 min (400 k-points) and 2.7 min (960 k-points) on 16 vCPUs (AMD EPYC).", "Our DFT code, r²SCAN single point (18 atoms, 432 k-points, spin-polarised): 2.4 min on 16 vCPUs (AMD EPYC).", "Together these used 1.9 vCPU-hours."]}}